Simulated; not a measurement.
{"formula": "NaAgBe2F6", "space_group": "C2/c", "property": "band gap", "method": {"name": "HSE06, without phonons or spin–orbit coupling, but for the values that name the coupling", "program": "dft"}, "structure": {"cell": {"a": 9.844, "b": 9.531, "c": 5.083, "beta": 102.51}, "sites": [["Na", "4e", 0, 0.1012, 0.25], ["Ag", "4e", 0, 0.6929, 0.25], ["Be", "8f", 0.2125, 0.4148, 0.2627], ["F", "8f", 0.13, 0.0857, 0.6705], ["F", "8f", 0.1433, 0.2746, 0.1888], ["F", "8f", 0.1574, 0.4815, 0.5102]], "relaxed_in": "r²SCAN", "starting_structure": "a calculated one from the Alexandria database"}, "values": {"band_gap_eV": 5.32, "gap_type": "direct", "valence_top_at": "Γ", "conduction_bottom_at": "Γ", "least_direct_gap_eV": 5.32, "band_gap_with_spin_orbit_eV": 5.25}, "ground_state": {"method": "r²SCAN", "program": "dft", "energy_above_hull_meV_per_atom": 2, "band_gap_eV": 3.73, "magnetic_order": "none"}, "notes_on_the_results": {"notes": ["The gap with spin–orbit coupling is HSE06's, less the 0.07 eV that the coupling takes from the gap in r²SCAN on this structure."], "on_the_method": {"known_error": "In our tests on ten ionic halides to which it gave 4 to 6 eV, HSE06 was 1.1 to 2.6 eV narrower than the measured band gap."}}, "run_times": {"this_property": ["HSE06 single point with band energies (20 atoms, 24 k-points, bands at 3 k-points): 13 s on 16 vCPUs (AMD EPYC).", "r²SCAN+SOC single point with band energies (20 atoms, 40 k-points, with a search for the band edges over many further k-points): 27 s on 16 vCPUs (Intel Xeon).", "Together these used 11 vCPU-minutes.", "Of these, the runs added for a study of the band edges with spin–orbit coupling (methods run: r²SCAN+SOC) used 7.2 vCPU-minutes.", "A calculation may also rest on runs that weren't added for it."]}}